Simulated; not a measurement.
{"formula": "Cu2NiMn3O8", "space_group": "R-3m", "property": "lattice thermal conductivity", "of": {"temperature_K": 300}, "method": {"name": "the phonons' Boltzmann equation with three-phonon, four-phonon and isotope scattering but none by electrons or spins, and wave-like tunnelling between branches, on forces from r²SCAN+U", "program": "The DFT code, phono3py 4.13 and FourPhonon 1.3, with our own scripts for the force constants", "known_error": "In our test of r²SCAN near 300 K on 44 crystals that are bonded in three dimensions, it lay typically 13% above single crystals' measured values and 50% above polycrystals', and one in ten was off by a factor of 2. None of those was a metal or a magnet, or held hydrogen."}, "notes": ["The crystal is taken as perfectly ordered, and any mixing of its elements on one kind of site, as in a solid solution, would usually lower the conductivity, and greatly if their masses differ widely.", "The conductivity is a mean over directions, for the perfect lattice as it is at 0 K, whether or not that survives to this temperature.", "The force constants were fitted to the forces in 86 randomly displaced supercells, without the long-range forces of Born charges, which need a gap.", "The forces are those of the ferrimagnetic state that was calculated, at 0 K. Heat that the spins carry is left out, and so is their scattering of phonons. That scattering would lower the lattice's part, above all where the spins are disordered.", "The strongest bonds set the cubic forces' share, which says little of a loosely held atom.", "The carriers' medians are weighted by the heat that each mode carries, and that of the free path needn't be the product of the other two. These medians follow whichever modes still carry the heat, so more scattering can raise them.", "Branches are counted from the lowest at each wavevector.", "The phonons' mesh has 729 wavevectors, and a listed mode's share of the heat is that of all its equivalent wavevectors together. The modes nearest Γ also stand for the longer waves that the mesh misses, so their shares, and those of the lowest frequencies, depend on the mesh.", "Tunnelling between branches is in the conductivity, and is left out of the shares of the heat and of the medians.", "An element's sites are numbered in the order in which the structure lists them.", "The heat capacity and the diffusivity too are the vibrations' alone.", "The supercells' electrons are smeared by 0.2 eV, which weakens any anomaly that comes from the Fermi surface.", "Wavevectors q are in the reciprocal axes of the conventional cell.", "The remaining notes are on the crystal's structure and ground state.", "r²SCAN binds monovalent Cu in oxides too weakly against divalent Cu and the metal, by about 0.1 eV for each Cu atom in our test against measurement. So it makes Cu₂O unstable against CuO and Cu, though the real one is stable.", "r²SCAN+U can choose the wrong magnetic order, or give one to a crystal that really has none."], "caution": "Some of these results are doubtful; see the notes after them.", "structure": {"cell": {"a": 5.85, "c": 14.414}, "sites": [["Cu", "6c", 0, 0, 0.3765], ["Ni", "3a", 0, 0, 0], ["Mn", "9d", 0.5, 0, 0.5], ["O", "6c", 0, 0, 0.24], ["O", "18h", 0.1517, 0.8483, 0.0938]], "relaxed_in": "r²SCAN+U (U = 2.4 eV on Ni and 1.7 eV on Mn)", "starting_structure": "a calculated one from the Materials Project"}, "values": {"conductivity_W_per_m_K": 5.3, "conductivity_by_axis_W_per_m_K": {"a": 4.8, "b": 4.8, "c": 6.3}, "isotopically_pure_conductivity_W_per_m_K": 5.4, "conductivity_in_100_nm_grains_W_per_m_K": 3.8, "conductivity_by_axis_within_one_100_nm_grain_W_per_m_K": {"a": 3.7, "b": 3.7, "c": 4.0}, "frequency_below_which_heat_is_carried_in_100_nm_grains_cm-1": {"50%": 88, "90%": 236}, "percent_of_heat_by_the_lowest_three_branches_in_100_nm_grains": 70, "lattice_thermal_diffusivity_mm2_per_s": 1.7, "isochoric_heat_capacity_MJ_per_m3_K": 3.16, "heat_carriers": {"median_free_path_nm": 25, "median_speed_km_per_s": 3.0, "median_lifetime_ps": 6.5, "percent_of_heat_capacity_that_carries_half_the_heat": 0.64}, "frequency_below_which_heat_is_carried_cm-1": {"50%": 70, "90%": 204}, "percent_of_heat_by_frequency_cm-1": {"0 to 50": 31, "50 to 100": 39, "100 to 150": 11, "150 to 200": 8, "200 to 250": 5, "250 to 300": 1, "over 300": 5}, "percent_of_heat_by_branch": {"1": 25, "2": 26, "3": 29, "4": 1, "5": 0, "6": 0, "7 to 42": 19}, "modes_that_carry_the_most_heat": [{"branch": 3, "at": "q = (0, 0, 1/3)", "equivalent_wavevectors": 2, "frequency_cm-1": 54, "speed_km_per_s": 6.8, "lifetime_ps": 40, "percent_of_heat": 6.2}, {"branch": 1, "at": "q = (1/9, 0, 0)", "equivalent_wavevectors": 6, "frequency_cm-1": 21, "speed_km_per_s": 3.0, "lifetime_ps": 70, "percent_of_heat": 5.4}, {"branch": 3, "at": "q = (1/9, 0, 0)", "equivalent_wavevectors": 6, "frequency_cm-1": 49, "speed_km_per_s": 6.5, "lifetime_ps": 14, "percent_of_heat": 4.8}, {"branch": 3, "at": "q = (1/9, 0, 1/3)", "equivalent_wavevectors": 6, "frequency_cm-1": 71, "speed_km_per_s": 6.3, "lifetime_ps": 16, "percent_of_heat": 4.7}, {"branch": 3, "at": "q = (0, 1/9, 1/3)", "equivalent_wavevectors": 6, "frequency_cm-1": 67, "speed_km_per_s": 6.2, "lifetime_ps": 12, "percent_of_heat": 3.7}, {"branch": 1, "at": "q = (0, 0, 1/3)", "equivalent_wavevectors": 2, "frequency_cm-1": 22, "speed_km_per_s": 2.9, "lifetime_ps": 84, "percent_of_heat": 2.3}, {"branch": 2, "at": "q = (0, 0, 1/3)", "equivalent_wavevectors": 2, "frequency_cm-1": 22, "speed_km_per_s": 2.9, "lifetime_ps": 84, "percent_of_heat": 2.3}, {"branch": 2, "at": "q = (0, 1/9, 1/3)", "equivalent_wavevectors": 6, "frequency_cm-1": 38, "speed_km_per_s": 3.4, "lifetime_ps": 24, "percent_of_heat": 2.2}], "heat_capacity_weighted_anharmonic_linewidth_percent_of_frequency": 2.7, "cubic_forces_at_classical_thermal_displacements_percent_of_harmonic": 17, "four_phonon_percent_of_heat_carrying_phonons_scattering": 5, "tunnelling_percent_of_conductivity": 9}, "ground_state": {"method": "r²SCAN+U", "program": "dft", "energy_above_hull_meV_per_atom": 12, "magnetic_order": "ferrimagnetic"}, "notes_on_the_results": {"notes": ["In r²SCAN+U the crystal has no gap, or one of under 0.1 eV. Heat that electrons carry, which is most of a good metal's, is left out, and so is their scattering of phonons. In our test, InAs, InSb and black phosphorus, whose calculated gaps are under 0.1 eV, came within 13% of their measured conductivities. Cu, TiC and θ-TaN came within 15% of the lattice's part in published calculations that have that scattering, but W was 4 times as high. Al was about 2 to 3.5 times as high as published even without it. TiN, HfN, TaC and NbC, which were checked for their high values, were 4 to 9 times as high as published lattice parts.", "The conductivity would be 5% higher without four-phonon scattering, and 1% lower in the relaxation-time approximation.", "Our own correction for the longest sound waves, which phono3py's mesh samples poorly, gives 15% of the conductivity.", "The grains' walls are taken to scatter every phonon. The conductivity in grains includes 0.45 W/(m K) of tunnelling, which was calculated again with the walls' scattering added to the modes' widths. The values by axis within one grain include tunnelling.", "Tunnelling isn't calculated again for the mean values without four-phonon scattering and with one isotope of each element, but is held at 0.46 W/(m K).", "By the fitted force constants, the lowest optical mode at Γ is 143 cm⁻¹, moving the atoms mostly perpendicular to c, with 96% of its kinetic energy on Cu; and the lowest mode of the waves that double the cell, at q = (0, 0, 3/2), is 77 cm⁻¹, moving the atoms mostly perpendicular to c, with 41% of its kinetic energy on Mn, 34% on Cu and 24% on O (17% on O2). A mode can be low because its atoms are heavy, so these shares needn't show which atom is held most loosely.", "A separate calculation of its harmonic spectrum, by frozen waves, found no imaginary mode at its own wavevectors.", "The remaining notes are on the crystal's structure and ground state.", "The crystal comes out as a metal with its U, which suits insulators: a U favours moments, and an order of charges or orbitals that would open a gap can be missed."]}, "run_times": {"this_property": ["Drawing of randomly displaced supercells: 2 s on 4 vCPUs (AMD EPYC).", "r²SCAN+U single point, 90 runs (spin-polarised): from 43 s (42 atoms, 50 k-points) to 4.7 min (70 atoms, 72 k-points) on 16 vCPUs, summing to 2.6 h.", "phono3py and FourPhonon, phonon Boltzmann transport with three-phonon scattering and randomly sampled four-phonon processes, after a fit of force constants to given forces (14 atoms, 729 three-phonon q-points): 5.5 min on 16 vCPUs (AMD EPYC).", "Together these used 44 vCPU-hours."]}}